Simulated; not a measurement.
{"formula": "KMg3(CO3)4", "space_group": "R32", "property": "magnetic ground state among collinear orders", "method": {"name": "r²SCAN", "program": "dft", "known_error": "On oxides and halides that come out as metals without a U in our tests, it told rightly whether a magnet has a net moment or is an antiferromagnet in 25 of 44, and gave moments to 32 of 38 that have no magnetic order. Its competing phases and elements may have used any of our builds. Put on one zero, their energies agreed within 0.13 meV per atom in nine of ten, but about one magnetic run in fifty ended in another state."}, "notes": ["The moments are spins alone, and a site's is that within a sphere whose radius is about 0.4 of its atom's shortest bond.", "A label such as O1 counts that element's sites, in the structure's order.", "Without a U, r²SCAN can turn an insulating oxide or halide with moments into a metal.", "r²SCAN can give a metal moments that are too large, or that the real one lacks, and can choose the wrong order."], "caution": "Some of these results are doubtful; see the notes after them.", "structure": {"cell": {"a": 9.538, "c": 8.152}, "sites": [["K", "3a", 0, 0, 0], ["Mg", "9d", 0.5506, 0, 0], ["C", "3b", 0, 0, 0.5], ["C", "9e", 0.4513, 0, 0.5], ["O", "9e", 0.5876, 0, 0.5], ["O", "9e", 0.8655, 0, 0.5], ["O", "18f", 0.0115, 0.2157, 0.2027]], "relaxed_in": "r²SCAN", "starting_structure": "a calculated one from the Alexandria database"}, "values": {"magnetic_order": "ferromagnetic", "kind_of_order_is_decided_in_this_method": false, "net_moment_μB_per_formula_unit": 1.0, "magnetisation_T": 0.054, "site_moments_μB": {"O1": 0.03, "O2": 0.06, "O3": 0.06}, "spin_polarisation_at_fermi_level_percent": -100, "whole_band_gap_of_the_insulating_spin_eV": 6.04, "list_of_orders": [{"order": "parallel spins", "energy_meV_per_magnetic_atom": 0}, {"order": "no moments", "energy_meV_per_magnetic_atom": 9.6}]}, "ground_state": {"method": "r²SCAN", "program": "dft", "energy_above_hull_meV_per_atom": 50}, "notes_on_the_results": {"notes": ["By their coarse meshes of k-points, the list's energies can be several meV off.", "The polarisation is averaged over about 0.1 eV, and is negative since it favours the minority spin.", "The magnetic order is undecided, since a rougher run with opposed spins, which are slight within the atomic spheres, ended near or below parallel spins and wasn't followed up. The values are for the lowest of the other states.", "No state is clearly lower than this one, of those found from seven collinear starts. The list's distances and energies, per magnetic atom, are from rougher runs with fewer k-points, on the structure relaxed from parallel spins. With the full k-points, and relaxed only where that promised a gain, the best other state lies 9.7 meV per magnetic atom higher. One rougher run, whose opposed spins are slight within the atomic spheres, ended 0.4 meV per magnetic atom above parallel spins, and isn't counted among the other states. So parallel spins may lead by less or not at all. The atoms that count as magnetic here are 3/4 of the O.", "The ground state's Fermi level lies about 0.1 eV below a gap of about 5.6 eV, with 1 hole between them for every 20 atoms. A functional without exact exchange, or a high symmetry, can spread out a carrier that the real crystal traps. It is a half-metal, with its gap in the majority spin."]}}